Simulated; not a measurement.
{"formula": "VNi12In3", "space_group": "P4/mmm", "property": "plasma frequency and Fermi velocity", "method": {"name": "r²SCAN", "program": "The DFT code and BoltzTraP2 26.3.1", "known_error": "In our tests on 28 metals, its plasma frequencies missed the measured ones by 13% in the median and were mostly too high, most of all in the magnets Fe and FeSn, at 1.7 and 2.6 times the measured."}, "notes": ["BoltzTraP2 interpolated the bands from 693 irreducible k-points. The sums over the Fermi surface are at 300 K, without spin–orbit coupling. The plasma frequency is Drude's, unscreened. All electrons are taken to have one mean free path λ, which isn't calculated. Correlations that make electrons heavier are left out.", "These are the figures of the magnetic order that is given, and can change much with that order."], "caution": "The crystal's structure or ground state is in some doubt; see the notes after the results.", "values": {"plasma_frequency_eV": 2.47, "rms_fermi_velocity_1e5_m_per_s": 2.21, "resistivity_times_mean_free_path_1e-16_ohm_m2": 21.9, "lowest_plasma_frequency_eV": 1.88, "highest_plasma_frequency_eV": 2.71, "resistivity_times_mean_free_path_along_best_axis_1e-16_ohm_m2": 18.5, "resistivity_times_mean_free_path_along_worst_axis_1e-16_ohm_m2": 34.8, "spin_polarisation_of_current_percent": 16}, "structure": {"cell": {"a": 3.654, "c": 14.571}, "sites": [["V", "1a", 0, 0, 0], ["Ni", "1c", 0.5, 0.5, 0], ["Ni", "1d", 0.5, 0.5, 0.5], ["Ni", "2h", 0.5, 0.5, 0.2427], ["Ni", "4i", 0, 0.5, 0.1119], ["Ni", "4i", 0, 0.5, 0.3717], ["In", "1b", 0, 0, 0.5], ["In", "2g", 0, 0, 0.2434]], "relaxed_in": "r²SCAN", "starting_structure": "a calculated one from the Alexandria database"}, "ground_state": {"method": "r²SCAN", "program": "dft", "energy_above_hull_meV_per_atom": 39, "magnetic_order": "ferromagnetic", "kind_of_order_is_decided_in_this_method": false}, "notes_on_the_results": {"notes": ["The plasma frequency is 2.71 eV in the ab plane and 1.88 along c, with a root mean square of 2.47.", "The resistivity times λ is 18.5 × 10⁻¹⁶ Ω m² in the ab plane and 34.8 along c, with a harmonic mean of 21.9.", "The mean plasma frequency is 1.88 eV for the majority spin and 1.60 eV for the minority spin, which add in squares. In these sums the two spins have 0.11 and 0.47 states per eV and atom, with root-mean-square velocities of 3.87 and 1.59 × 10⁵ m/s. With one relaxation time, the current's spin polarisation is 16%, in favour of the majority spin.", "The remaining notes are on the crystal's structure and ground state.", "The magnetic order is undecided, since the lowest states are too close to rank with confidence. DFT often gives a metal weak moments that the real one lacks, so this one's may not be real."]}, "run_times": {"this_property": ["r²SCAN single point with band energies, 12 runs (16 atoms, 1,296 k-points, spin-polarised): from 37 s (bands at 56 k-points) to 2.2 min (bands at 160 k-points) on 16 vCPUs, summing to 14 min.", "BoltzTraP2, band interpolation and Boltzmann transport, 4 runs (16 atoms): from 5 s (30 bands, 56 irreducible k-points) to 10 s (31 bands, 693 irreducible k-points) on 4 vCPUs (Intel Xeon), summing to 27 s.", "Together these used 3.7 vCPU-hours."]}}